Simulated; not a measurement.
{"fragment": "IrI2", "formula": "IrI2", "face": "Ir(111)", "about": "Part of a network of reactions for the thermal atomic layer deposition of Ir on itself. The slab was cut from the crystal at rev-vdW-DF2's lattice (a = 3.859 Å), and is 11.1 Å thick, with its lowest 67% of atoms held. In rev-vdW-DF2's tests of this slab with Cl, CO and an adatom, a finer k-mesh than the energies' moved an energy of adsorption by up to 0.02 eV (1.0%), a wider cell (where the site was the same) by 0.05 eV (2.3%), and more held layers by 0.06 eV (2.9%), where the percentages are of those energies' mean size.", "method": "Plane-wave PAW DFT. rev-vdW-DF2 made the structures and vibrations, from starts that learned potentials proposed, and r²SCAN+rVV10, optB88-vdW and RPBE are single points on those structures. optB88-vdW is close kin to rev-vdW-DF2, so their agreement shows little, and RPBE has no dispersion, so it binds large fragments too weakly. A star marks what is adsorbed. Each fragment is alone in its cell on a clean face, where a film that grows is crowded and rough. Energies are electronic, with no zero-point energy unless they say so. The slab is Ir96, with its lowest 64 atoms held, in a cell of 1.03 nm² by 27.5 Å, with a dipole correction. Its k-mesh is 2×2 shifted for structures and 3×3 shifted for energies, which are extrapolated from a Gaussian smearing of 0.2 eV. Each energy had a search for lower electronic states. rev-vdW-DF2's also tested for a magnet, and the other methods have spin only where it found one. Free molecules and solids were relaxed in rev-vdW-DF2 too, in cells and meshes of their own, and each method has one cutoff for them and the slab. Atoms count as bonded within 1.22 times the sum of their covalent radii plus 0.1 Å, and hollows of different stacking aren't told apart. Wavenumbers are with the slab held still, so by the reduced mass the stretch of a bond to one of its atoms is too low, by up to about half where that atom is much the lighter.", "search": "The learned potential PET-MAD relaxed 112 starts, which were made by docking it at random sites. It then tried 64 changes to the lowest. Another learned potential relaxed 144 more starts. DFT relaxed 5 of the proposed structures.", "known_errors": ["Against 9 binding energies of H, O and small molecules on Ru, Rh and Ir, derived from measurements, the mean absolute error was 0.33 eV (29% of the mean size) in rev-vdW-DF2, 0.49 (43%) in r²SCAN+rVV10, 0.33 (29%) in optB88-vdW and 0.29 (25%) in RPBE. In rev-vdW-DF2, all of them were too strong. RPBE's error is mostly that of NH₃ and two alkanes, which it binds too weakly or not at all. In rev-vdW-DF2, 7 differences between them of over 0.2 eV (0.61 on average) were 25% off, and 100% had the right sign. So rev-vdW-DF2 missed our pass mark (0.2 eV and 25%, with differences under 50% off and 85% right in sign). Trends between faces are barely tested. No measured case had a halogen, a precursor or a large ligand, or was on Mo or a compound.", "In all 26 whole reactions that were checked against tabulated enthalpies (of metal halides, carbonyls and RuO₄), all four methods put the way from the gaseous precursor to the film too far uphill, by a mean 1.6 to 1.9 eV a molecule (47% to 57% of the mean size). Their spread doesn't show this error, and how it's shared among the steps is unknown.", "A random 75 early fragments were searched again, about three times as hard and from another seed. In rev-vdW-DF2 that found a state over 0.1 eV lower (3% of a mean formation energy) in 6 of them, by at most 0.8 eV. The larger ones among them had had about 50 to 65 starts on PET-MAD, where later ones have 112."], "first_starts_that_became_something_else_on_PET-MAD": {"IrI* + I*": 3}, "formation_energy_eV": {"reaction": "Ir(solid) + 2 HI(g) → IrI2* + H2(g)", "rev-vdW-DF2": -2.25, "r²SCAN+rVV10": -2.6, "optB88-vdW": -2.3, "RPBE": -1.16, "range": "1.44 eV, 69% of their mean size (0.35 eV without RPBE)", "signs": "agree"}, "in_rev-vdW-DF2": {"bonded": "Ir to 3 Ir; I to 2 Ir; I to 1 Ir", "bonds_to_the_slab_Å": {"Ir1–Ir(s)": [2.5, 2.53, 2.78], "I2–Ir(s)": [2.76, 2.77], "I3–Ir(s)": [2.73]}, "own_bonds_Å": {"Ir1–I2": 2.63, "Ir1–I3": 2.57}, "bader_charge_e": 0.05, "bader_charges_e": {"Ir1": -0.06, "I2": 0.1, "I3": 0.01}, "work_function_eV": {"clean": 5.75, "with_it": 4.92}, "d_band_centre_of_the_bonded_atoms_when_clean_eV": -2.13, "largest_move_of_a_slab_atom_Å": 0.11, "wavenumbers_cm-1": "35 42 48 81 89 95 136 139 179", "poses_and_their_eV_above_it_on_the_structures_mesh": [["Ir to 3 Ir; I to 2 Ir; I to 1 Ir", 0.0], ["Ir to 3 Ir; I to 3 Ir; I to 1 Ir", 0.01], ["Ir to 3 Ir; I to 1 Ir (×2)", 0.02], ["Ir to 4 Ir; I to 1 Ir (×2)", 0.04], ["Ir to 3 Ir; I to 1 Ir (×2)", 0.11]], "structure_Å": "Ir1 0.00 0.00 2.05; I2 -1.28 2.27 2.41; I3 2.08 -1.32 2.79; Ir(s) -1.74 0.89 0.07; Ir(s) -0.42 -1.49 0.06; Ir(s) 1.06 0.99 0.02; Ir(s) -0.34 3.34 0.04; Ir(s) 2.40 -1.44 0.08"}, "run_times": ["a search for a fragment's poses with the learned potential PET-MAD (99 atoms): 462 s on 16 vCPUs (AMD EPYC).", "relaxations with a learned potential, and not DFT (99 atoms): 20 s on one shared H100.", "rev-vdW-DF2 relaxation of a slab, 6 runs (96 to 99 atoms): 58 to 485 s each on 16 vCPUs (AMD EPYC).", "rev-vdW-DF2 single point on a slab, with a search for lower electronic states, 4 runs (96 to 99 atoms): 30 to 1,373 s each on 16 vCPUs (AMD EPYC, Intel Xeon).", "r²SCAN+rVV10 single point on a slab, with a search for lower electronic states, 2 runs (96 to 99 atoms): 206 to 393 s each on 16 vCPUs (AMD EPYC).", "optB88-vdW single point on a slab, with a search for lower electronic states, 2 runs (96 to 99 atoms): 52 to 109 s each on 16 vCPUs (AMD EPYC).", "RPBE single point on a slab, with a search for lower electronic states, 2 runs (96 to 99 atoms): 39 to 83 s each on 16 vCPUs (AMD EPYC).", "rev-vdW-DF2 force constants of an adsorbate by finite differences in the DFT code (99 atoms): 706 s on 16 vCPUs (AMD EPYC)."]}